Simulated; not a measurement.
{"material": "amorphous SiO₂/largely crystalline HfO₂ with an oxide layer of 75% Yb and 25% Sr", "family": "dipole layers between amorphous silica and largely crystalline hafnia", "design": {"dopant": "Yb", "codopant": "Sr", "share": 25}, "added_cations_1e14_per_cm2": {"Sr": 1.81, "Yb": 5.44}, "method": "Learned potentials made this structure. NEP89 quenched the two films, and PET-MAD relaxed them, and then, with every mass set to 25 u, melted the middle of the stack at 5000 K, held it at 3200 K for 4.5 ps, cooled it to 1400 K in 9 ps and then to 100 K, and relaxed it. r²SCAN in VASP at 420 eV (PAW, Γ point, dipole correction) then relaxed it for up to 12 steps, towards 0.12 eV/Å. Atoms tagged 0 stayed where the potentials put them, and those tagged 2 moved as one body. A threshold shift is the vacuum step of a blank, which is the same stack with a layer of HfO₂, less this stack's. The learned potential is poor for open 4f shells, so it melted Lu in place of Yb, and only the DFT relaxation tells the two apart. There Yb is trivalent, with its 4f electrons held in the core, so their levels are left out of the gap. Our DFT code has no PAW file of Eu, Gd or Yb with 4f in the core, so VASP calculated these cells. The undoped ones are our DFT code's.", "check_against_measurements": "This method missed its check: for six elements, differences between mean shifts were 0.32 V off, where 0.25 was allowed and predicting no change gives 0.44. That supports a large change's direction, and not its size. The other quantities are unchecked. Measured with Sr alone, in other stacks: the most negative of five caps of unknown dose (Kirsch et al., Applied Physics Letters, 2008), whose shifts were 0.25 to 0.6 V in size (Sivasubramani et al., VLSI Symposium 2007). No measured shift was compared for Yb.", "limits": "There is no silicon channel, gate metal or fixed charge, and the layer was put at the interface by hand. The potentials have no explicit long-range electrostatics. PET-MAD's energies favour large dipoles more than r²SCAN's do, so it probably exaggerates differences between layers. The slab's free faces can set its gap. The melt's height is fixed by an assumed volume for each oxide, which the added thickness mostly repeats.", "note": "This is one small glass. Its step scatters from glass to glass by 0.6 to 1.2 V, depending on the layer, so only the mean of many is a prediction. A state's shares are of its weight inside VASP's PAW spheres, and another division would give other shares.", "zero_of_the_shifts": "The blank only adds HfO₂ to HfO₂, which should shift nothing, yet its vacuum step lies 0.26 ± 0.05 V from that of the stack with no layer, for an unknown cause. So the zero of these shifts is unsure by about that much, and those from the blank were mostly more negative than the measured ones.", "threshold_shift_of_all_cells_V": {"mean": -0.468, "standard_error": 0.078, "cells": 127, "mean_from_the_stack_with_no_layer": -0.205}, "r2SCAN": {"vacuum_step_hafnia_less_silica_eV": -1.472, "slab_gap_eV": 4.032, "highest_filled_state_shares": {"Si": 0.0, "O": 0.85, "Hf": 0.02, "Yb": 0.13, "Sr": 0.01}, "lowest_empty_state_shares": {"Si": 0.0, "O": 0.14, "Hf": 0.86, "Yb": 0.0, "Sr": 0.0}, "threshold_shift_V": -0.323, "largest_force_left_eV_per_angstrom": 0.249, "dopants": {"Sr": {"effective_coordination_number": 5.43, "oxygen_bond_angstrom": 2.652, "share_of_its_oxygens_on_Si": 0.55, "share_of_its_oxygens_on_Hf": 0.55}, "Yb": {"effective_coordination_number": 5.63, "oxygen_bond_angstrom": 2.227, "share_of_its_oxygens_on_Si": 0.25, "share_of_its_oxygens_on_Hf": 0.79}}, "Si_O_Si_bridges": 43, "oxygens_on_one_Si": 10, "O_O_bonds": 0}, "structure_from_the_learned_potentials": {"cell_angstrom": [10.5, 10.5, 29.0], "elements": "Si O O Si O O Si O O O O O O O O O O O Si Si O Si O O O O Si Si O O Si O O Si Si O Si O Si Si O O O O Si Si O O O O O O O Si Si O O O Si Si Si O O Si O O O Si O O O Si O O O O Hf O O O O Hf O O O O Hf O O O O O O Hf O Hf O O Hf O O O O Hf Hf Hf Hf Hf O Hf Hf Hf Hf O Hf Hf Hf O Hf O O O O Hf O Hf O O O O O O O O O O Hf O O Hf O Hf O O O Yb O Yb O Yb O O Sr O Yb O O Sr Yb O O O Yb", "tags": "0010011010001101100100001001101110110010011110000110110111001001011101011112112111121122221212222122122211212111212211221112211122121222112221121111111111111111111", "positions_angstrom": [[9.808, 4.388, 5.995], [6.827, 3.411, 7.788], [9.312, 6.949, 12.061], [0.954, 9.727, 6.442], [6.502, 7.398, 5.446], [5.159, 7.095, 9.726], [3.042, 4.526, 9.224], [2.878, 5.903, 8.35], [8.435, 7.772, 9.759], [0.759, 0.532, 5.456], [5.803, 4.938, 5.998], [9.678, 7.114, 7.45], [5.374, 9.738, 10.223], [3.713, 0.969, 11.462], [9.866, 4.404, 7.609], [2.888, 8.132, 9.41], [1.048, 1.522, 10.749], [4.779, 7.23, 7.283], [6.358, 0.833, 6.43], [9.954, 1.751, 10.524], [8.28, 4.0, 5.6], [10.03, 7.358, 5.887], [0.396, 3.266, 5.502], [7.738, 0.859, 7.329], [6.725, 7.991, 11.722], [0.888, 8.255, 5.761], [6.811, 3.658, 6.192], [8.378, 8.076, 11.341], [1.854, 9.65, 11.164], [4.859, 0.7, 7.146], [0.031, 4.298, 9.083], [3.978, 8.151, 11.806], [4.033, 7.882, 16.47], [3.263, 0.778, 7.58], [5.797, 3.305, 9.113], [3.49, 4.864, 10.757], [3.914, 7.117, 8.626], [10.159, 9.804, 7.464], [5.228, 0.755, 10.886], [6.037, 6.415, 6.641], [4.265, 3.652, 8.607], [9.25, 1.835, 11.967], [6.02, 4.274, 10.417], [1.596, 3.831, 9.058], [5.337, 8.241, 10.847], [0.844, 1.93, 6.307], [7.196, 6.24, 7.8], [6.655, 10.052, 5.449], [10.175, 5.834, 5.32], [5.668, 5.971, 15.603], [10.439, 5.638, 10.011], [2.39, 1.992, 6.87], [1.435, 7.094, 11.608], [2.369, 0.615, 10.635], [7.415, 8.677, 5.843], [8.874, 9.487, 11.908], [9.682, 3.182, 9.86], [2.993, 0.78, 9.151], [9.21, 0.554, 7.976], [8.287, 7.394, 8.218], [4.89, 4.544, 11.642], [6.299, 2.237, 5.585], [8.869, 8.301, 5.199], [2.496, 8.169, 11.005], [10.222, 1.77, 7.506], [0.191, 4.773, 12.6], [5.775, 1.788, 9.748], [4.316, 6.307, 16.42], [7.6, 8.695, 7.486], [9.214, 0.617, 9.596], [2.43, 9.941, 7.11], [0.127, 6.012, 11.606], [6.314, 2.66, 19.579], [2.71, 10.454, 15.95], [5.217, 8.189, 19.333], [6.235, 9.002, 23.79], [4.362, 6.546, 19.706], [2.533, 7.63, 18.976], [2.737, 9.004, 23.792], [9.75, 5.285, 20.153], [7.677, 8.024, 18.219], [7.945, 0.557, 12.898], [6.243, 5.612, 20.011], [4.482, 6.599, 21.787], [0.736, 8.365, 16.595], [1.123, 10.376, 18.245], [4.48, 2.601, 23.364], [9.733, 6.563, 23.749], [0.984, 9.323, 21.978], [2.733, 3.749, 23.801], [8.201, 5.145, 18.004], [6.231, 1.308, 23.734], [4.412, 5.497, 17.886], [2.734, 10.438, 22.258], [0.976, 1.353, 21.779], [6.236, 10.439, 22.262], [4.479, 1.348, 21.778], [2.834, 2.788, 15.816], [9.735, 10.443, 22.264], [9.735, 9.006, 23.796], [8.052, 2.552, 17.526], [4.484, 9.321, 21.973], [7.984, 1.352, 21.782], [4.485, 7.855, 23.368], [0.874, 1.279, 19.649], [8.008, 1.538, 19.604], [0.981, 2.601, 23.369], [2.652, 4.0, 17.375], [6.228, 3.75, 23.791], [1.002, 6.388, 19.608], [8.155, 6.506, 19.516], [9.8, 3.841, 17.854], [7.986, 7.855, 23.369], [6.158, 0.678, 12.197], [6.232, 5.189, 22.268], [2.732, 5.19, 22.274], [2.405, 8.996, 17.334], [9.713, 2.63, 19.532], [0.984, 7.857, 23.374], [9.732, 1.31, 23.739], [8.124, 2.019, 14.342], [2.735, 0.699, 20.221], [10.264, 3.315, 15.979], [9.734, 5.193, 22.275], [7.987, 6.601, 21.786], [7.884, 0.97, 16.07], [9.711, 0.121, 20.109], [6.239, 0.139, 20.084], [7.984, 4.075, 21.981], [7.988, 9.324, 21.976], [2.724, 5.302, 20.189], [2.734, 6.562, 23.745], [9.963, 7.666, 19.417], [2.73, 1.308, 23.729], [0.983, 4.076, 21.986], [6.237, 6.559, 23.739], [6.217, 9.488, 18.269], [7.936, 0.128, 18.173], [4.479, 4.072, 21.976], [7.982, 2.603, 23.368], [9.731, 3.752, 23.801], [4.57, 1.42, 19.688], [1.289, 2.6, 18.097], [0.98, 6.604, 21.791], [3.175, 5.34, 15.763], [9.7, 9.278, 18.072], [0.531, 1.238, 14.097], [6.317, 3.939, 17.839], [4.362, 0.065, 18.211], [4.704, 4.177, 14.479], [4.658, 3.263, 12.597], [7.913, 9.833, 14.449], [5.889, 7.872, 14.134], [5.69, 2.971, 15.977], [4.361, 1.272, 16.413], [9.691, 0.2, 16.308], [5.237, 5.677, 12.77], [10.469, 9.33, 14.333], [1.055, 1.404, 16.11], [6.13, 10.433, 16.344], [0.967, 5.172, 17.955], [4.073, 2.798, 18.249], [10.051, 3.024, 13.78]]}, "structure_after_r2SCAN": {"cell_angstrom": [10.5, 10.5, 29.0], "elements": "Si O O Si O O Si O O O O O O O O O O O Si Si O Si O O O O Si Si O O Si O O Si Si O Si O Si Si O O O O Si Si O O O O O O O Si Si O O O Si Si Si O O Si O O O Si O O O Si O O O O Hf O O O O Hf O O O O Hf O O O O O O Hf O Hf O O Hf O O O O Hf Hf Hf Hf Hf O Hf Hf Hf Hf O Hf Hf Hf O Hf O O O O Hf O Hf O O O O O O O O O O Hf O O Hf O Hf O O O Yb O Yb O Yb O O Sr O Yb O O Sr Yb O O O Yb", "tags": "0010011010001101100100001001101110110010011110000110110111001001011101011112112111121122221212222122122211212111212211221112211122121222112221121111111111111111111", "positions_angstrom": [[9.808, 4.388, 5.995], [6.827, 3.411, 7.788], [9.327, 6.963, 12.06], [0.954, 9.727, 6.442], [6.502, 7.398, 5.446], [5.165, 7.14, 9.72], [3.043, 4.525, 9.212], [2.878, 5.903, 8.35], [8.443, 7.744, 9.75], [0.759, 0.532, 5.456], [5.803, 4.938, 5.998], [9.678, 7.114, 7.45], [5.379, 9.788, 10.256], [3.693, 0.978, 11.488], [9.866, 4.404, 7.609], [2.882, 8.138, 9.396], [1.052, 1.543, 10.693], [4.779, 7.23, 7.283], [6.358, 0.833, 6.43], [9.964, 1.778, 10.472], [8.28, 4.0, 5.6], [10.03, 7.358, 5.887], [0.396, 3.266, 5.502], [7.738, 0.859, 7.329], [6.746, 8.021, 11.711], [0.888, 8.255, 5.761], [6.811, 3.658, 6.192], [8.39, 8.076, 11.316], [1.846, 9.664, 11.158], [4.859, 0.7, 7.146], [0.041, 4.328, 9.075], [3.975, 8.175, 11.792], [4.192, 7.672, 16.2], [3.263, 0.778, 7.58], [5.807, 3.327, 9.099], [3.512, 4.899, 10.727], [3.914, 7.117, 8.626], [10.159, 9.804, 7.464], [5.226, 0.805, 10.932], [6.037, 6.415, 6.641], [4.265, 3.652, 8.607], [9.249, 1.859, 11.901], [6.076, 4.387, 10.31], [1.597, 3.836, 9.052], [5.342, 8.28, 10.852], [0.844, 1.93, 6.307], [7.196, 6.24, 7.8], [6.655, 10.052, 5.449], [10.175, 5.834, 5.32], [5.824, 5.717, 15.453], [10.463, 5.678, 9.987], [2.39, 1.992, 6.87], [1.434, 7.131, 11.612], [2.369, 0.628, 10.631], [7.415, 8.677, 5.843], [8.94, 9.504, 11.771], [9.682, 3.215, 9.84], [3.02, 0.773, 9.156], [9.21, 0.554, 7.976], [8.287, 7.394, 8.218], [4.955, 4.596, 11.539], [6.299, 2.237, 5.585], [8.869, 8.301, 5.199], [2.504, 8.188, 10.991], [10.222, 1.77, 7.506], [0.235, 4.784, 12.552], [5.778, 1.835, 9.792], [4.441, 6.084, 16.195], [7.6, 8.695, 7.486], [9.203, 0.634, 9.584], [2.43, 9.941, 7.11], [0.146, 6.037, 11.583], [6.456, 2.4, 19.296], [2.833, 10.228, 15.66], [5.33, 7.951, 19.007], [6.382, 8.756, 23.467], [4.497, 6.316, 19.417], [2.664, 7.386, 18.648], [2.884, 8.758, 23.469], [9.902, 5.033, 19.826], [7.814, 7.812, 17.958], [8.002, 0.533, 12.781], [6.382, 5.374, 19.692], [4.629, 6.353, 21.464], [0.861, 8.146, 16.291], [1.286, 10.129, 17.959], [4.627, 2.355, 23.041], [9.88, 6.317, 23.426], [1.131, 9.077, 21.656], [2.88, 3.504, 23.478], [8.346, 4.937, 17.721], [6.378, 1.062, 23.412], [4.504, 5.251, 17.642], [2.881, 10.192, 21.935], [1.123, 1.107, 21.456], [6.383, 10.193, 21.939], [4.626, 1.102, 21.455], [3.002, 2.591, 15.574], [9.882, 10.197, 21.942], [9.882, 8.76, 23.473], [8.21, 2.34, 17.325], [4.632, 9.075, 21.65], [8.131, 1.106, 21.459], [4.632, 7.609, 23.045], [1.026, 1.024, 19.355], [8.152, 1.303, 19.312], [1.128, 2.355, 23.046], [2.78, 3.789, 17.144], [6.375, 3.504, 23.468], [1.151, 6.171, 19.308], [8.305, 6.284, 19.21], [9.942, 3.638, 17.68], [8.133, 7.609, 23.046], [6.16, 0.683, 12.242], [6.379, 4.944, 21.945], [2.879, 4.944, 21.951], [2.512, 8.766, 17.027], [9.867, 2.37, 19.294], [1.131, 7.611, 23.051], [9.879, 1.064, 23.416], [8.253, 1.912, 14.251], [2.884, 0.437, 19.922], [10.438, 3.141, 15.811], [9.881, 4.947, 21.952], [8.134, 6.355, 21.464], [8.036, 0.729, 15.88], [9.857, -0.132, 19.791], [6.38, -0.108, 19.79], [8.131, 3.829, 21.658], [8.135, 9.078, 21.653], [2.861, 5.073, 19.887], [2.881, 6.316, 23.422], [10.102, 7.417, 19.112], [2.877, 1.062, 23.406], [1.13, 3.83, 21.664], [6.384, 6.313, 23.416], [6.335, 9.264, 17.996], [8.057, -0.108, 17.881], [4.626, 3.826, 21.653], [8.129, 2.358, 23.046], [9.878, 3.506, 23.478], [4.709, 1.198, 19.394], [1.448, 2.374, 17.862], [1.127, 6.358, 21.468], [3.283, 5.151, 15.529], [9.836, 9.052, 17.791], [0.649, 1.158, 13.863], [6.47, 3.721, 17.587], [4.518, -0.137, 17.921], [4.829, 3.979, 14.314], [4.812, 3.221, 12.377], [8.068, 9.75, 14.274], [6.023, 7.821, 14.166], [5.834, 2.728, 15.756], [4.498, 1.035, 16.127], [9.866, 0.025, 16.076], [5.267, 5.672, 12.705], [10.645, 9.211, 13.999], [1.21, 1.214, 15.864], [6.254, 10.157, 16.068], [1.113, 4.948, 17.694], [4.198, 2.587, 18.004], [10.137, 2.968, 13.672]]}, "run_times": ["melt and quench of 2 cells with the learned potential PET-MAD, 64 runs (163 atoms): 2,283 to 5,986 s each on 4 vCPUs (AMD EPYC, Intel Xeon).", "r²SCAN relaxation in VASP, 127 runs (163 atoms): 1,312 to 5,011 s each on 16 vCPUs (AMD EPYC, Intel Xeon).", "HSE06 single point in VASP, 4 runs (163 atoms): 970 to 1,998 s each on 16 vCPUs (AMD EPYC)."]}